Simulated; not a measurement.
{"film": "amorphous In–Ga oxide (In:Ga = 1:1)", "defect": "one H in an oxygen vacancy", "series": "Single H atoms in oxygen vacancies in amorphous In–Ga oxide (In:Ga = 1:1), from site to site", "method": "Plane-wave PAW DFT in our DFT code, at the one k-point (¼, ¼, ¼) and at the film's own fixed lattice. r²SCAN found the structures, with the middle of a smooth cutoff at 330 eV in the searches and then at 540 eV. HSE06, DD-PBE0 and HISS are single points at those structures, at 510 eV. DD-PBE0 has 1/ε∞ = 0.275 of exact exchange, by the film's calculated ε∞, and HISS is a double range-separated hybrid. An even number of electrons was relaxed without spin, and then tested for a lower magnetic state in r²SCAN, but in the hybrids only at saddles with a narrow gap. \"HSE06, relaxed\" is no single point, but has each structure converged again in HSE06. At each charge DFT relaxed starting structures about the site, and for a full shell that stayed there a learned potential proposed more. The lowest form at the site was taken, which needn't be the lowest in the cell. Where hops were searched, it then settled, step by step, into any lower minimum that it reaches with its electrons kept, either over less than 0.2 eV or, if that minimum is no hop away, by a way no higher than its lowest hop. Values are for the settled form unless they say otherwise. Only forms with the H on metal were searched, and a hydroxyl beside trapped electrons may lie lower. Further electrons count as the defect's if a metal within 4.2 Å of the H has a good share of them, so their trap may be a new bond beside it. Some starts at −1 moved metals or an O by 1 to 3 Å to make room for one, and how fast such a form arises is unknown. The learned potential followed up only the first round of those starts, and only where that gave a new or lower form. A formation energy has the Fermi level at the conduction edge, counts O from ½O₂ and H from ½H₂ at rest, and has Kumagai and Oba's correction for a charge's images. A level (q/q′) is the Fermi level at which those charges tie. Levels are counted from the same method's conduction edge in the perfect cell, with its atoms at rest, so a negative one is in the gap and a positive one in the band. That edge is at Γ, from a 2×2×2 mesh. Electrons that spread over more than a quarter of the atoms are the band's, and give no value. Atoms' shares and charges, lengths and harmonic wavenumbers are r²SCAN's. A free energy adds the ideal gas and three modes for each atom that comes or goes, and no other change in the film's vibrations or edges. To see whether the glass itself had relaxed, each full shell's form was undone, with any missing O put back in the best of up to 25 holes. A form one hop away wasn't, and may include such a gain. It's the end of one of the lowest few hops, and others may end lower. In, Ga and Zn count as bonded to O within 2.65, 2.35 and 2.5 Å, and to H within 2.45, 2.2 and 2.25. A bond to O is broken or made if it passes that by 0.15 Å on both sides. Coordinates are in Å from the O, the vacant site, the H or the middle of two H.", "film's_making": "The film is modelled by 8 cubic, periodic and stoichiometric cells of 180 atoms, with no surface and no hydrogen of their own. A learned potential cooled each from a melt, at 10 K/ps from 1,900 to 700 K, at no pressure. r²SCAN relaxed the cells to zero pressure, though a cube keeps a shear stress of about 1 GPa, and aged them: it put a vacancy (neutral, and +2) or a proton at each O, or a hydride beside each metal atom, relaxed, undid that and relaxed again, and kept any form that was over 0.04 eV lower with no O–O or metal–metal bond. A wider search can still find lower ones. A sputtered or ALD film isn't made so, and its structure may differ.", "known_errors": "At 34 sites r²SCAN's search was repeated with twice the effort and another seed. Of their 60 forms, 49 kept their energy within 0.05 eV. Seven came out lower, by up to 0.4 eV (about 30% of r²SCAN's gap), and four higher, by up to 0.75. Forms in five compositions were relaxed again in cells eight times as large, in r²SCAN at the lower cutoff and with no new search. Some bare vacancies then gave their electrons to the band, and fell by 0.4 to 1.5 eV (30% of r²SCAN's gap or more), so the small cell can hold forms that a film wouldn't. They were all three neutral ones whose filled level lay within 0.3 eV of the conduction edge, three of 13 from there to 0.7, and seven of nine at +1 within 0.6, but none of 13 deeper forms. With electrons kept at the defect, 39 levels moved by 0.05 eV (root mean square; 4% of that gap), and 81 formation energies by 0.06, but 20 others, in which more than five atoms move over 0.5 Å, by 0.18 (15%). At the same structures, 16 r²SCAN levels differed in VASP by 0.04 eV, and 40 formation energies by 0.07 (root mean squares; 3 and 5% of the gap). From each method's conduction edge, 29 levels lay on average 0.57 eV higher in r²SCAN than in the RPA with G₀W₀'s edge, and 0.40 higher in HSE06 (19 and 14% of G₀W₀'s gap). DD-PBE0's and HISS's differed from the RPA's by 2 and 5% of it (root mean squares), though their gaps are 17% wider. Those tests were made before starts that rearrange the film were added at −1. With about twice the starts, that form's energy then stayed within 0.05 eV at 11 of 16 sites, fell at two, by up to 0.7 eV (about half of r²SCAN's gap), and rose at three, by up to 0.5. In cells eight times as large, 20 forms with two electrons trapped beside one H were relaxed again too. Five of the nine whose filled level lay over r²SCAN's conduction edge or within 0.3 eV of it gave them to the band, but none of 11 deeper ones. With their electrons kept, their levels moved by 0.05 eV (root mean square; 3% of r²SCAN's gap). ", "lab_check": "We found no measured thermodynamic level or formation energy of this defect in an amorphous film, so those and their trends with composition are unchecked. In crystalline ZnO, r²SCAN makes H on an O site a shallow donor, as is observed. Five of hydrogen's harmonic wavenumbers in crystalline ZnO and In₂O₃ were 5.3% from measured ones in r²SCAN (root mean square, with the stretches' anharmonicity taken out), which just misses our bar of 5%. This defect's two were 8% low and 5% high. HSE06's gap of amorphous InGaZnO₄ is 21% under measured ones, and DD-PBE0's and HISS's are 8 to 9% over.", "cell": {"atoms": "In36 Ga36 O108", "side_Å": 13.16, "film's_density_g/cm³": 6.02}, "site": "cell 8, site 169 (In2Ga2), an O that was chosen at random, apart from its cell's others", "that_O_in_the_perfect_film": {"its_metals_(and_how_many_O_each_has)": "Ga at 1.82 Å (4 O), Ga at 2.01 Å (5 O), In at 2.16 Å (6 O), In at 2.20 Å (7 O)", "Bader_charge_e": -1.3, "electron's_potential_energy_over_the_mean_at_O_eV": -0.1, "atoms_within_3.5_Å_xyz": "O 0.00 0.00 0.00; Ga -0.71 -0.91 1.41; Ga 1.90 -0.12 0.66; In 0.20 -0.28 -2.14; In 0.46 2.14 -0.09; O 1.95 0.80 -1.13; O 0.93 -0.64 2.23; O -2.53 0.82 -0.85; O 0.58 -2.29 -1.55; O -1.92 0.22 2.12; O -0.38 1.82 -2.25; O 2.26 1.61 1.37; O -1.41 -2.57 1.21; O -0.21 2.46 2.04; O 3.16 -1.36 0.06"}, "cell's_gap_eV": {"r²SCAN": 1.48, "HSE06": 2.55, "DD-PBE0": 3.5, "HISS": 3.57, "HSE06, relaxed": 2.63}, "calculated_static_permittivity_in_the_correction": 12.9, "charges": [{"charge": "+1", "starting_structures": "28", "hydrogen_is": "H on metal", "hydrogen": [{"nearest_O_Å": 2.371, "its_metals": "Ga at 1.56 Å (3 O), In at 2.05 Å (5 O)", "Bader_charge_e": -0.44}], "from_the_chosen_site_Å": 0.56, "film's_change": {"furthest_move": "Ga by 0.63 Å", "move_over_0.5_Å": "1 Ga"}, "atoms_within_3.5_Å_xyz": "H 0.00 0.00 0.00; Ga -0.14 -0.70 1.39; In 0.71 -0.12 -1.92; O -2.06 1.00 -0.61; O 2.27 0.78 -0.56; In 1.03 2.39 0.18; O 1.05 -2.08 -1.25; O -1.34 0.36 2.28; O 1.49 -0.43 2.25; O 0.17 1.98 -1.91; O -0.90 -2.36 1.44; Ga 2.91 0.16 1.21; O -0.95 -1.30 -2.78; Ga -1.59 2.54 -1.55; In -3.10 0.78 1.12; In -2.73 -0.42 -2.05; O 0.28 2.63 2.23", "H's_wavenumbers_cm⁻¹": [1991, 788, 585], "formation_energy_eV": {"r²SCAN": 2.67, "HSE06": 2.76, "DD-PBE0": 3.2, "HISS": 3.47, "HSE06, relaxed": 2.78}, "of_which_the_images'_correction_in_r²SCAN_eV": 0.1, "to_add_for_a_free_energy_eV": {"for its O, against 0.2 bar of O₂": {"100 °C": -0.41}, "for its H, against 0.05 bar of H₂": {"100 °C": 0.32, "250 °C": 0.44}, "note": "Those two gases can't be in equilibrium together. In H₂, water sets a far lower potential for O, which wasn't calculated."}}, {"charge": "0", "starting_structures": "10, of which 9 gave electrons to the conduction band", "hydrogen_is": "H on metal", "hydrogen": [{"nearest_O_Å": 2.434, "its_metals": "Ga at 1.57 Å (3 O), In at 2.02 Å (4 O)", "Bader_charge_e": -0.45}], "trapped_electrons": {"of_the_highest_filled_level": "In with 4 O has 33% (and gains 0.56 e)"}, "from_the_chosen_site_Å": 0.58, "film's_change": {"furthest_move": "O by 2.42 Å", "move_over_0.5_Å": "8 O, 1 Ga and 1 In", "bonds_broken": "7 In–O and 2 Ga–O", "bonds_made": "5 In–O and 2 Ga–O"}, "trapped_electrons'_Kohn–Sham_level_eV": {"r²SCAN": -0.22, "HSE06": -0.72, "DD-PBE0": -1.57, "HISS": -1.3, "HSE06, relaxed": -0.78}, "formation_energy_eV": {"r²SCAN": 5.53, "HSE06": 5.39, "DD-PBE0": 5.42, "HISS": 5.68, "HSE06, relaxed": 5.38}}, {"charge": "−1", "starting_structures": "117, of which 80 gave electrons to the conduction band, 1 went to another place or bonding and 3 trapped their charge elsewhere in the film", "hydrogen_is": "H on metal", "hydrogen": [{"nearest_O_Å": 2.287, "its_metals": "Ga at 1.75 Å (4 O), In at 1.77 Å (6 O)", "Bader_charge_e": -0.48}], "trapped_electrons": {"of_the_highest_filled_level": "In with 4 O has 21% (and gains 0.66 e), Ga with 4 O has 18% (and gains 0.47 e)", "closest_of_those_metals": "In–Ga at 2.70 Å, against 3.50 in the perfect film"}, "from_the_chosen_site_Å": 0.69, "film's_change": {"furthest_move": "O by 1.82 Å", "move_over_0.5_Å": "3 O", "bonds_broken": "1 In–O and 2 Ga–O", "bonds_made": "1 In–O and 1 Ga–O"}, "atoms_within_3.5_Å_xyz": "H 0.00 0.00 0.00; Ga -0.80 -1.45 0.57; In 0.50 1.65 -0.40; Ga 2.14 -0.69 0.35; O -1.51 -1.27 -1.15; O 0.93 -1.57 1.39; O 1.87 0.05 -1.37; O -1.80 -0.36 1.68; In 0.10 -0.88 -2.46; O -0.13 2.02 1.72; O -0.42 1.26 -2.43; O 2.33 1.00 1.12; Ga -1.17 0.90 2.87; O -1.27 2.97 -0.60; Ga -2.22 1.61 -1.87; In -3.36 0.36 0.24; O 0.66 -2.87 -1.88", "H's_wavenumbers_cm⁻¹": [1906, 863, 827], "trapped_electrons'_Kohn–Sham_level_eV": {"r²SCAN": 0.0, "HSE06": -0.51, "DD-PBE0": -1.33, "HISS": -1.02, "HSE06, relaxed": -0.69}, "formation_energy_eV": {"r²SCAN": 5.09, "HSE06": 4.78, "DD-PBE0": 4.45, "HISS": 4.86, "HSE06, relaxed": 4.73}, "of_which_the_images'_correction_in_r²SCAN_eV": 0.11, "to_add_for_a_free_energy_eV": {"for its O, against 0.2 bar of O₂": {"100 °C": -0.41}, "for its H, against 0.05 bar of H₂": {"100 °C": 0.34}, "note": "Those two gases can't be in equilibrium together. In H₂, water sets a far lower potential for O, which wasn't calculated."}}], "level_(+1/−1)_from_the_conduction_edge_eV": {"r²SCAN": 1.21, "HSE06": 1.01, "DD-PBE0": 0.62, "HISS": 0.69, "HSE06, relaxed": 0.97}, "stable_charge_at_the_conduction_edge,_before_any_hop": {"r²SCAN": "+1", "HSE06": "+1", "DD-PBE0": "+1", "HISS": "+1", "HSE06, relaxed": "+1"}, "those_methods_agree_on_it": true, "formation_energy_of_this_site's_vacancy_with_no_H,_before_any_settling_elsewhere,_by_charge_eV": {"+2": {"r²SCAN": 2.29, "HSE06": 2.67, "DD-PBE0": 3.54, "HISS": 3.91, "HSE06, relaxed": 2.74}, "0": {"r²SCAN": 3.36, "HSE06": 3.25, "DD-PBE0": 3.35, "HISS": 3.85, "HSE06, relaxed": 3.23}}, "energy_of_filling_it_from_H₂,_for_each_H,_with_electrons_at_the_conduction_edge_eV": {"from charge 0 to +1": {"r²SCAN": -0.68, "HSE06": -0.49, "DD-PBE0": -0.15, "HISS": -0.38, "HSE06, relaxed": -0.45}, "from charge +2 to +1": {"r²SCAN": 0.38, "HSE06": 0.09, "DD-PBE0": -0.34, "HISS": -0.44, "HSE06, relaxed": 0.05}}, "notes": ["At charge 0, in r²SCAN, the highest filled level lies over the conduction edge or within 0.6 eV of it, so in a larger cell the band may take its electrons.", "At charge −1, in r²SCAN, the highest filled level lies over the conduction edge or within 0.3 eV of it, so in a larger cell the band may take its electrons.", "At charge −1, a start whose charge was trapped further off, and so doesn't count as this defect's, lay 0.2 eV lower in the search."], "note_on_the_runs": "A run of rough relaxations has up to four, with the time of all and the steps of the longest.", "run_times": ["rough r²SCAN relaxations of a search, in our DFT code, 14 runs (180 atoms): 45 to 458 s each on 8 vCPUs (AMD EPYC).", "relaxations with a learned potential, and not DFT, 2 runs (180 atoms): 8 to 9 s each on one shared H100.", "rough r²SCAN relaxations of a search, in our DFT code, 59 runs (180 atoms): 187 to 4,053 s each on 4 vCPUs (AMD EPYC, AMD EPYC 9755, Intel Xeon).", "r²SCAN relaxation and single point, in our DFT code, 4 runs (180 atoms): 301 to 672 s each on 8 vCPUs (AMD EPYC, AMD EPYC 9755, Intel Xeon).", "single points in HSE06, DD-PBE0, HISS, with the search for lower states, in our DFT code (180 atoms): 1,651 s on 16 vCPUs (Intel Xeon).", "HSE06 relaxation and single point, in our DFT code (180 atoms): 1,071 s on 16 vCPUs (Intel Xeon).", "single points in HSE06, DD-PBE0, HISS, with the search for lower states, in our DFT code, 2 runs (180 atoms): 43 to 46 s each on one H200.", "HSE06 relaxation and single point, in our DFT code, 2 runs (180 atoms): 22 to 25 s each on one H200.", "r²SCAN force constants by finite differences, in our DFT code, 3 runs (180 atoms): 333 to 354 s each on 8 vCPUs (AMD EPYC, AMD EPYC 9755).", "single points in HSE06, DD-PBE0, HISS, with the search for lower states, in our DFT code, 2 runs (180 atoms): 42 to 81 s each on one H100.", "HSE06 relaxation and single point, in our DFT code, 2 runs (180 atoms): 27 to 41 s each on one H100.", "the molecule O₂ in each method, in our DFT code (2 atoms): 256 s on 8 vCPUs (AMD EPYC).", "the molecule H₂ in each method, in our DFT code (2 atoms): 149 s on 8 vCPUs (AMD EPYC).", "r²SCAN relaxation and single point, in our DFT code (180 atoms): 12 s on one H200.", "single points in r²SCAN, HSE06, DD-PBE0, HISS, with the search for lower states, in our DFT code (180 atoms): 130 s on one H200.", "single points in HSE06, with the search for lower states, in our DFT code (180 atoms): 44 s on one H200."]}